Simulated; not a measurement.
{"material": "amorphous Si₂Y₂O₇ on monolayer WSe₂", "family": "amorphous insulators on monolayer channels", "design": {"channel": "WSe2", "host": "Y", "guest": "Si", "share": 0.5, "nitrogen": 0}, "what": "one periodic stack of amorphous Si₂Y₂O₇ and monolayer WSe₂, with two interfaces", "formula": "W12Y24H8O88Se24Si24", "method": "A stack is periodic, with one perfect trigonal prismatic sheet of 12 formula units between the two faces of a film of the insulator. The film was melted and quenched alone by the learned potential PET-MAD, with every mass set to 25 u, and four hydrogens on each face, which extra anions balance (two H₂O in an oxide). Restraints kept it within 21 Å, the anions apart, and each hydrogen on an anion near its face. That potential, with D3's dispersion, laid the sheet on the film and set the stack's height. Then r²SCAN+rVV10 relaxed its atoms for up to about eight steps at Γ, and r²SCAN at one other k-point lined up the sheet and the film's middle by the potentials at their atoms. The insulator's edges are medians over 6 cells of the glass alone, which PET-MAD quenched and r²SCAN relaxed. They are from PBE0 with 1/ε∞ of exact exchange, in one snapshot of PET-MAD's zero-point and 300 K vibrations. The sheet is cut from the 2H crystal, as r²SCAN+rVV10 relaxes that. Its edges are the free sheet's in HSE06, each moved as spin–orbit coupling moves r²SCAN's. The code is our DFT code, but for the crystal, the spin–orbit shifts and the glass's ε∞, which are VASP's.", "check_against_measurements": {"summary": "This method failed its check, against 20 barriers for holes by photoemission on MoS₂ and WS₂ of one or more layers. A change of insulator was 1.31 eV off (root mean square), where 0.5 was allowed and predicting no change gives 1.28. The values were 1.0 eV off, and the worst, one each of TiO₂ and ZnO, 2.5 eV. Three changes of channel on silica were 0.95 eV off, against 0.57. Six conduction edges by internal photoemission were from 0.4 eV too low to 1.4 eV too high. These figures are from before hydrogen was tethered to the anions in the melt. The channel's gap, which the barrier for electrons subtracts, is unchecked, as are the density, the permittivity and the bonds.", "properties": {}}, "caveats": ["The barriers rest on the dipoles of the film's faces, which the potential and the assumed amount of hydrogen set, and the standard errors leave that out. The potential feels no long-range field, and nothing keeps a film unpolarised. So a stack's barriers are for the film's middle, between faces whose own can differ by 2 eV. An insulator that is grown on a sheet may meet it quite differently, and its screening of the sheet's gap isn't included.", "A stack has a gap if r²SCAN gives it over 0.3 eV at its one k-point. The others are averaged in, and the mean is unsound if they are the majority.", "By our own rule, a cell is partly crystallised if its cations' strongest Bragg peak is over half a perfect crystal's. Glassy ones have 0.15 to 0.4 of it, and some lie between.", "The hybrid's gaps of these glasses can miss those of real films by about 2 eV either way. Silica's is 9.9 eV against a measured 8.9 (Afanas'ev and Stesmans, 2000).", "The quick quench leaves defects in some films, such as molecules of water, or silicon with under four anions."], "against_photoemission": "This very pair wasn't compared. In the check's SiO₂ on multilayer WSe₂, the insulator's conduction edge over the channel's valence edge is 0.41 eV below one group's measured value. This design may miss by another amount.", "this_stack": {"electron_barrier_ev": 1.584, "hole_barrier_ev": 3.946, "r2scan_gap_at_one_k_point_ev": 2.271}, "mean_of_all_stacks": {"electron_barrier_ev": 1.952, "hole_barrier_ev": 3.581, "percent_with_a_gap": 100.0}, "partly_crystallised": false, "strongest_bragg_peak_of_the_cations": 0.198, "closest_pair_across_without_hydrogen": {"atoms": "Se–O", "angstrom": 2.97}, "hydrogens_on_no_anion": 0, "oxygens_with_two_or_more_hydrogens": 0, "silicons_with_under_four_anions": 0, "quench_ps": 14.4, "structure_from_learned_potential": {"lattice_angstrom": [[11.424, 0.0, 0.0], [-5.712, 9.894, 0.0], [0.0, 0.0, 27.956]], "sites_fractional": [["W", 0.1828, 0.6948, 0.065], ["Se", 0.8485, 0.3612, 0.0055], ["Se", 0.85, 0.3626, 0.1229], ["W", 0.3483, 0.028, 0.066], ["Se", 0.0156, 0.6959, 0.006], ["Se", 0.0153, 0.694, 0.1244], ["W", 0.182, 0.1945, 0.0658], ["Se", 0.8486, 0.8621, 0.0069], ["Se", 0.8484, 0.8624, 0.1252], ["W", 0.3486, 0.5281, 0.0651], ["Se", 0.0158, 0.1938, 0.0058], ["Se", 0.0155, 0.1966, 0.1248], ["W", 0.5146, 0.861, 0.0656], ["Se", 0.1831, 0.5287, 0.0051], ["Se", 0.1823, 0.5283, 0.1243], ["W", 0.5142, 0.3605, 0.0658], ["Se", 0.1818, 0.0277, 0.0064], ["Se", 0.1812, 0.0277, 0.1258], ["W", 0.6816, 0.6952, 0.0659], ["Se", 0.3483, 0.3604, 0.0059], ["Se", 0.3483, 0.3619, 0.1252], ["W", 0.8488, 0.0289, 0.0656], ["Se", 0.516, 0.6952, 0.006], ["Se", 0.5143, 0.6942, 0.1251], ["W", 0.6808, 0.194, 0.0649], ["Se", 0.3492, 0.8624, 0.0059], ["Se", 0.3478, 0.8604, 0.1252], ["W", 0.8485, 0.5289, 0.0649], ["Se", 0.5139, 0.1941, 0.006], ["Se", 0.5162, 0.1949, 0.1253], ["W", 0.0154, 0.8621, 0.0659], ["Se", 0.6802, 0.5277, 0.0064], ["Se", 0.6826, 0.5282, 0.1249], ["W", 0.0172, 0.3621, 0.0646], ["Se", 0.6816, 0.0272, 0.0059], ["Se", 0.6817, 0.0288, 0.1248], ["O", 0.41, 0.4819, 0.5528], ["Si", 0.7949, 0.4903, 0.8078], ["Y", 0.4982, 0.4607, 0.303], ["O", 0.7913, 0.3774, 0.6398], ["O", 0.323, 0.5857, 0.3988], ["Si", 0.0508, 0.5298, 0.5049], ["Si", 0.8502, 0.6786, 0.35], ["O", 0.674, 0.1026, 0.6169], ["Si", 0.0631, 0.999, 0.4558], ["O", 0.0522, 0.156, 0.7368], ["O", 0.9902, 0.5796, 0.5483], ["O", 0.3797, 0.1905, 0.5653], ["O", 0.6919, 0.7297, 0.4243], ["O", 0.3495, 0.7946, 0.3507], ["O", 0.9439, 0.4056, 0.2969], ["O", 0.1023, 0.0178, 0.3994], ["Y", 0.7791, 0.3825, 0.3433], ["O", 0.3476, 0.9855, 0.6959], ["O", 0.6785, 0.9979, 0.5166], ["Y", 0.2506, 0.4962, 0.5898], ["Y", 0.3687, 0.6907, 0.7054], ["Y", 0.6583, 0.3877, 0.7041], ["O", 0.8507, 0.481, 0.7541], ["Y", 0.2878, 0.2871, 0.5071], ["O", 0.8236, 0.7084, 0.9134], ["O", 0.8102, 0.8021, 0.3372], ["Si", 0.9279, 0.7834, 0.6909], ["O", 0.9627, 0.0632, 0.4621], ["O", 0.5661, 0.7297, 0.5149], ["O", 0.1879, 0.732, 0.7267], ["O", 0.1809, 0.3571, 0.3598], ["O", 0.1906, 0.0511, 0.4922], ["O", 0.978, 0.9066, 0.8483], ["O", 0.1451, 0.6737, 0.476], ["O", 0.1882, 0.291, 0.4398], ["O", 0.7808, 0.2486, 0.2304], ["O", 0.4937, 0.0774, 0.5162], ["Si", 0.2156, 0.8854, 0.727], ["Si", 0.7058, 0.8155, 0.3768], ["Si", 0.6679, 0.2406, 0.6153], ["O", 0.7802, 0.0382, 0.7119], ["O", 0.9824, 0.7316, 0.3808], ["O", 0.1681, 0.4928, 0.5183], ["O", 0.9455, 0.7739, 0.5755], ["O", 0.4784, 0.4075, 0.7269], ["Y", 0.0251, 0.5271, 0.703], ["O", 0.2322, 0.2127, 0.6556], ["Si", 0.513, 0.1516, 0.3133], ["Y", 0.5496, 0.9714, 0.376], ["O", 0.724, 0.7679, 0.8386], ["O", 0.5243, 0.6159, 0.7876], ["O", 0.8714, 0.5111, 0.222], ["O", 0.9746, 0.1418, 0.2997], ["O", 0.7985, 0.0392, 0.8077], ["Y", 0.8088, 0.5527, 0.5905], ["O", 0.9312, 0.2984, 0.7213], ["O", 0.1983, 0.4928, 0.7233], ["Si", 0.5497, 0.5961, 0.6526], ["O", 0.9069, 0.6393, 0.6729], ["Y", 0.5976, 0.4901, 0.4355], ["O", 0.6581, 0.5438, 0.2509], ["O", 0.4072, 0.0554, 0.354], ["Y", 0.9549, 0.9325, 0.2728], ["O", 0.7414, 0.3974, 0.4228], ["Y", 0.3583, 0.6636, 0.4785], ["O", 0.8702, 0.8047, 0.7417], ["Si", 0.2997, 0.4196, 0.4055], ["O", 0.8669, 0.8454, 0.6517], ["O", 0.6319, 0.5161, 0.6453], ["O", 0.203, 0.6356, 0.6354], ["Si", 0.3055, 0.7775, 0.6069], ["O", 0.9218, 0.3933, 0.4824], ["O", 0.4859, 0.9015, 0.4515], ["Y", 0.615, 0.8958, 0.5846], ["O", 0.6845, 0.1572, 0.4497], ["O", 0.5553, 0.7643, 0.3529], ["Si", 0.3824, 0.6731, 0.3487], ["O", 0.8737, 0.6415, 0.8298], ["Si", 0.1072, 0.1767, 0.6192], ["Y", 0.7821, 0.8774, 0.4865], ["O", 0.3995, 0.4899, 0.4598], ["Y", 0.7947, 0.2309, 0.7852], ["O", 0.7052, 0.5499, 0.3637], ["Si", 0.8185, 0.6095, 0.2455], ["O", 0.6367, 0.4562, 0.7973], ["O", 0.5613, 0.31, 0.3143], ["Y", 0.3068, 0.0737, 0.6315], ["O", 0.5114, 0.8661, 0.7445], ["O", 0.6789, 0.5792, 0.5321], ["O", 0.3532, 0.3571, 0.8021], ["O", 0.4982, 0.3096, 0.4875], ["O", 0.3818, 0.513, 0.6555], ["O", 0.8877, 0.7625, 0.2259], ["O", 0.8816, 0.6225, 0.3006], ["O", 0.1269, 0.954, 0.2962], ["O", 0.3631, 0.7342, 0.5605], ["O", 0.9867, 0.1809, 0.6487], ["O", 0.1523, 0.277, 0.5745], ["O", 0.3537, 0.5751, 0.3038], ["O", 0.536, 0.2052, 0.6491], ["O", 0.3032, 0.3294, 0.2638], ["O", 0.6358, 0.2065, 0.7418], ["O", 0.7978, 0.3727, 0.8375], ["Si", 0.5084, 0.4712, 0.7805], ["O", 0.0932, 0.8934, 0.6945], ["Y", 0.1833, 0.9036, 0.3591], ["O", 0.9631, 0.8441, 0.4765], ["O", 0.5861, 0.6836, 0.6013], ["Si", 0.5055, 0.2221, 0.5312], ["O", 0.4428, 0.8489, 0.641], ["Y", 0.2597, 0.3466, 0.7174], ["Si", 0.9331, 0.1622, 0.7047], ["Y", 0.106, 0.8158, 0.5223], ["O", 0.2085, 0.9498, 0.7768], ["O", 0.6506, 0.2997, 0.5628], ["O", 0.0717, 0.0257, 0.6007], ["Si", 0.8565, 0.7581, 0.8578], ["Y", 0.1495, 0.3895, 0.2851], ["Si", 0.5609, 0.6086, 0.5475], ["Si", 0.9172, 0.4009, 0.2392], ["Si", 0.9205, 0.8887, 0.5975], ["Si", 0.5842, 0.0327, 0.4846], ["O", 0.4631, 0.0859, 0.2601], ["Y", 0.6811, 0.8363, 0.7592], ["O", 0.4313, 0.4201, 0.3798], ["O", 0.6529, 0.154, 0.3307], ["Y", 0.5657, 0.0334, 0.6959], ["Si", 0.8129, 0.3134, 0.4402], ["O", 0.2469, 0.8751, 0.5917], ["O", 0.0526, 0.4123, 0.218], ["O", 0.8179, 0.9161, 0.5675], ["O", 0.8895, 0.2954, 0.3946], ["Y", 0.0419, 0.9799, 0.7785], ["O", 0.5875, 0.7085, 0.6934], ["O", 0.7586, 0.9723, 0.3883], ["Y", 0.0044, 0.1788, 0.3917], ["H", 0.2863, 0.2424, 0.2528], ["H", 0.7788, 0.2061, 0.2004], ["H", 0.8958, 0.1509, 0.2936], ["H", 0.5358, 0.1298, 0.2372], ["H", 0.8618, 0.6549, 0.9242], ["H", 0.8023, 0.0133, 0.8402], ["H", 0.3258, 0.3865, 0.8301], ["H", 0.6363, 0.6853, 0.8341]]}, "structure_after_r2scan": {"lattice_angstrom": [[11.424, 0.0, 0.0], [-5.712, 9.894, 0.0], [0.0, 0.0, 27.956]], "sites_fractional": [["W", 0.1894, 0.7411, 0.067], ["Se", 0.8554, 0.4077, 0.0075], ["Se", 0.8557, 0.4065, 0.1262], ["W", 0.3552, 0.0742, 0.0678], ["Se", 0.0217, 0.7407, 0.0078], ["Se", 0.0235, 0.7417, 0.1266], ["W", 0.1885, 0.241, 0.0677], ["Se", 0.8549, 0.908, 0.0077], ["Se", 0.8561, 0.9106, 0.1268], ["W", 0.3556, 0.5749, 0.0677], ["Se", 0.0231, 0.2415, 0.0074], ["Se", 0.022, 0.2415, 0.1273], ["W", 0.5222, 0.9078, 0.0676], ["Se", 0.1898, 0.5746, 0.0074], ["Se", 0.1887, 0.5751, 0.1271], ["W", 0.5217, 0.4073, 0.0683], ["Se", 0.189, 0.0747, 0.0079], ["Se", 0.1879, 0.074, 0.1276], ["W", 0.6892, 0.7415, 0.0679], ["Se", 0.3559, 0.4079, 0.0083], ["Se", 0.3547, 0.4081, 0.1278], ["W", 0.8559, 0.0757, 0.067], ["Se", 0.5228, 0.7412, 0.008], ["Se", 0.5223, 0.7413, 0.1276], ["W", 0.6881, 0.2406, 0.0672], ["Se", 0.3562, 0.9086, 0.0077], ["Se", 0.355, 0.9069, 0.1273], ["W", 0.8552, 0.5741, 0.0676], ["Se", 0.5212, 0.2414, 0.008], ["Se", 0.5222, 0.2403, 0.1278], ["W", 0.0218, 0.9081, 0.0674], ["Se", 0.6868, 0.5729, 0.0086], ["Se", 0.6894, 0.5746, 0.1276], ["W", 0.0231, 0.4079, 0.0672], ["Se", 0.6882, 0.0743, 0.0075], ["Se", 0.6891, 0.0751, 0.1272], ["O", 0.406, 0.4711, 0.5499], ["Si", 0.7891, 0.4775, 0.8075], ["Y", 0.512, 0.4516, 0.3], ["O", 0.7916, 0.3619, 0.64], ["O", 0.327, 0.5735, 0.398], ["Si", 0.0463, 0.5104, 0.5022], ["Si", 0.859, 0.6801, 0.3476], ["O", 0.6741, 0.0872, 0.6162], ["Si", 0.0639, 0.9865, 0.4567], ["O", 0.0468, 0.1393, 0.7353], ["O", 0.9819, 0.5562, 0.5455], ["O", 0.3819, 0.182, 0.5652], ["O", 0.6875, 0.7003, 0.4252], ["O", 0.3522, 0.7823, 0.3492], ["O", 0.9753, 0.4583, 0.3042], ["O", 0.0985, 0.0057, 0.3999], ["Y", 0.7748, 0.353, 0.3372], ["O", 0.3444, 0.9688, 0.6945], ["O", 0.6764, 0.9851, 0.5168], ["Y", 0.2452, 0.479, 0.5883], ["Y", 0.3636, 0.6723, 0.7037], ["Y", 0.654, 0.3711, 0.7037], ["O", 0.8468, 0.4674, 0.7541], ["Y", 0.2898, 0.2733, 0.5059], ["O", 0.8226, 0.7137, 0.9137], ["O", 0.8097, 0.8003, 0.3424], ["Si", 0.9238, 0.7664, 0.6891], ["O", 0.9717, 0.0586, 0.4648], ["O", 0.5682, 0.7174, 0.5137], ["O", 0.1841, 0.7133, 0.7242], ["O", 0.1843, 0.347, 0.3597], ["O", 0.1927, 0.0331, 0.492], ["O", 0.9687, 0.8939, 0.8445], ["O", 0.1436, 0.6567, 0.4751], ["O", 0.1981, 0.2762, 0.4374], ["O", 0.7943, 0.3044, 0.2498], ["O", 0.4921, 0.0633, 0.5178], ["Si", 0.2117, 0.8667, 0.725], ["Si", 0.7003, 0.7971, 0.3814], ["Si", 0.6689, 0.2255, 0.6149], ["O", 0.7762, 0.0169, 0.7079], ["O", 0.9855, 0.7224, 0.3806], ["O", 0.1624, 0.4719, 0.5161], ["O", 0.9442, 0.756, 0.5743], ["O", 0.4711, 0.387, 0.7253], ["Y", 0.0174, 0.5078, 0.7009], ["O", 0.2292, 0.1931, 0.6545], ["Si", 0.4999, 0.127, 0.3139], ["Y", 0.5449, 0.9549, 0.3785], ["O", 0.7134, 0.7491, 0.8369], ["O", 0.5127, 0.5973, 0.7835], ["O", 0.919, 0.5592, 0.2225], ["O", 0.9714, 0.1324, 0.303], ["O", 0.789, 0.0232, 0.8051], ["Y", 0.8055, 0.5355, 0.5896], ["O", 0.9217, 0.2785, 0.7209], ["O", 0.1893, 0.4724, 0.7194], ["Si", 0.5459, 0.5791, 0.6511], ["O", 0.9025, 0.6217, 0.6719], ["Y", 0.6006, 0.47, 0.4317], ["O", 0.6796, 0.5389, 0.2504], ["O", 0.4049, 0.0425, 0.3588], ["Y", 0.9516, 0.9242, 0.2738], ["O", 0.7354, 0.3743, 0.417], ["Y", 0.3575, 0.6467, 0.4784], ["O", 0.8664, 0.7884, 0.7399], ["Si", 0.3073, 0.4089, 0.4041], ["O", 0.8627, 0.8273, 0.6496], ["O", 0.628, 0.4988, 0.6448], ["O", 0.1986, 0.6186, 0.633], ["Si", 0.3026, 0.7607, 0.605], ["O", 0.9193, 0.3768, 0.477], ["O", 0.4778, 0.8839, 0.4538], ["Y", 0.6151, 0.8801, 0.5842], ["O", 0.676, 0.139, 0.4486], ["O", 0.5567, 0.7539, 0.3544], ["Si", 0.3854, 0.6613, 0.348], ["O", 0.8652, 0.627, 0.8308], ["Si", 0.1053, 0.1601, 0.6179], ["Y", 0.7809, 0.871, 0.4836], ["O", 0.4047, 0.4754, 0.4577], ["Y", 0.7891, 0.2176, 0.7861], ["O", 0.7211, 0.5365, 0.3538], ["Si", 0.8375, 0.6367, 0.2404], ["O", 0.6314, 0.4434, 0.7953], ["O", 0.5533, 0.2863, 0.3113], ["Y", 0.3058, 0.057, 0.6297], ["O", 0.5066, 0.8487, 0.7426], ["O", 0.6749, 0.5588, 0.5329], ["O", 0.347, 0.3387, 0.8009], ["O", 0.5006, 0.2949, 0.4864], ["O", 0.378, 0.4958, 0.6538], ["O", 0.8767, 0.7786, 0.2155], ["O", 0.9158, 0.699, 0.2929], ["O", 0.1365, 0.9779, 0.2972], ["O", 0.36, 0.7161, 0.5589], ["O", 0.9887, 0.1713, 0.6478], ["O", 0.1529, 0.2608, 0.5734], ["O", 0.3619, 0.5647, 0.3029], ["O", 0.5358, 0.1893, 0.6482], ["O", 0.3107, 0.3148, 0.265], ["O", 0.6324, 0.1904, 0.7409], ["O", 0.7889, 0.3582, 0.8371], ["Si", 0.5002, 0.4533, 0.7786], ["O", 0.0895, 0.8756, 0.6926], ["Y", 0.1805, 0.8983, 0.3557], ["O", 0.9595, 0.8316, 0.4761], ["O", 0.5829, 0.6667, 0.5999], ["Si", 0.5069, 0.21, 0.5312], ["O", 0.439, 0.8321, 0.6395], ["Y", 0.2533, 0.3286, 0.7153], ["Si", 0.9273, 0.145, 0.7033], ["Y", 0.1021, 0.7971, 0.5203], ["O", 0.203, 0.928, 0.7753], ["O", 0.6522, 0.2862, 0.5626], ["O", 0.0677, 0.0089, 0.5992], ["Si", 0.8493, 0.7468, 0.857], ["Y", 0.1621, 0.3806, 0.285], ["Si", 0.56, 0.5943, 0.5458], ["Si", 0.9484, 0.4455, 0.2466], ["Si", 0.9177, 0.8709, 0.5954], ["Si", 0.5794, 0.0171, 0.4853], ["O", 0.4278, 0.0459, 0.2648], ["Y", 0.6756, 0.8192, 0.7575], ["O", 0.4395, 0.4129, 0.3765], ["O", 0.6397, 0.1236, 0.3273], ["Y", 0.5629, 0.0168, 0.695], ["Si", 0.807, 0.2921, 0.436], ["O", 0.2444, 0.8587, 0.5896], ["O", 0.0626, 0.4213, 0.2243], ["O", 0.8157, 0.8989, 0.5653], ["O", 0.8788, 0.2651, 0.3907], ["Y", 0.0408, 0.9643, 0.776], ["O", 0.5837, 0.6925, 0.6914], ["O", 0.7466, 0.9462, 0.4018], ["Y", 0.0131, 0.1653, 0.3918], ["H", 0.284, 0.22, 0.2636], ["H", 0.7379, 0.2699, 0.2218], ["H", 0.8909, 0.1387, 0.2973], ["H", 0.4536, 0.0918, 0.2345], ["H", 0.8908, 0.7061, 0.9314], ["H", 0.7962, 0.9969, 0.8373], ["H", 0.3191, 0.3656, 0.8294], ["H", 0.6258, 0.6668, 0.8339]]}, "definitions": "The barrier for holes is the channel's valence edge less the insulator's, and that for electrons is the insulator's conduction edge less the channel's. By our own rule, the glass's valence edge passes over one filled level for every 20 anions, which in oxides usually puts it 0.2 to 0.7 eV under the highest, and with nitrogen can put it further. Its conduction edge passes over up to as many empty levels that are spread over fewer than ten atoms.", "run_times": ["r²SCAN and HSE06 on the channel in our DFT code, 2 runs (3 to 12 atoms): 24 to 45 s each on 16 vCPUs (AMD EPYC, Intel Xeon).", "melt, quench and vibrations of the glass with PET-MAD, 6 runs (110 atoms): 1,613 to 2,934 s each on 4 vCPUs (AMD EPYC).", "r²SCAN relaxation of the glass in our DFT code, 6 runs (110 atoms): 93 to 789 s each on 16 vCPUs (AMD EPYC, Intel Xeon).", "levels of the glass in our DFT code, once with HSE06 and twice with dielectric-dependent PBE0, 6 runs (110 atoms): 239 to 396 s each on 16 vCPUs (AMD EPYC, Intel Xeon).", "melt and quench of the film with PET-MAD, 16 runs (144 atoms): 1,553 to 2,821 s each on 4 vCPUs (AMD EPYC).", "relaxation of the sheet on the film with PET-MAD and D3, 16 runs (180 atoms): 412 to 850 s each on 4 vCPUs (AMD EPYC).", "r²SCAN+rVV10 relaxation of the stack in our DFT code, 16 runs (180 atoms): 55 to 160 s each on 16 vCPUs (AMD EPYC, Intel Xeon)."]}